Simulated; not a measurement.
{"formula": "Cu3Si", "space_group": "I4/mmm", "property": "plasma frequency and Fermi velocity", "method": {"name": "r²SCAN", "program": "The DFT code and BoltzTraP2 26.3.1", "known_error": "In our tests on 28 metals, its plasma frequencies missed the measured ones by 13% in the median and were mostly too high, most of all in the magnets Fe and FeSn, at 1.7 and 2.6 times the measured."}, "notes": ["BoltzTraP2 interpolated the bands from 2555 irreducible k-points. The sums over the Fermi surface are at 300 K, without spin–orbit coupling. The plasma frequency is Drude's, unscreened. All electrons are taken to have one mean free path λ, which isn't calculated. Correlations that make electrons heavier are left out."], "caution": "The crystal's structure or ground state is in some doubt; see the notes after the results.", "values": {"plasma_frequency_eV": 7.19, "rms_fermi_velocity_1e5_m_per_s": 9.49, "resistivity_times_mean_free_path_1e-16_ohm_m2": 9.66, "lowest_plasma_frequency_eV": 6.62, "highest_plasma_frequency_eV": 7.46, "resistivity_times_mean_free_path_along_best_axis_1e-16_ohm_m2": 9.24, "resistivity_times_mean_free_path_along_worst_axis_1e-16_ohm_m2": 10.6}, "structure": {"cell": {"a": 3.594, "c": 7.176}, "sites": [["Cu", "2a", 0, 0, 0], ["Cu", "4d", 0, 0.5, 0.25], ["Si", "2b", 0, 0, 0.5]], "relaxed_in": "r²SCAN", "starting_structure": "a calculated one from the Alexandria database"}, "ground_state": {"method": "r²SCAN", "program": "dft", "energy_above_hull_meV_per_atom": 35, "magnetic_order": "none"}, "notes_on_the_results": {"notes": ["The plasma frequency is 7.46 eV in the ab plane and 6.62 along c, with a root mean square of 7.19.", "The resistivity times λ is 9.24 × 10⁻¹⁶ Ω m² in the ab plane and 10.6 along c, with a harmonic mean of 9.66.", "The remaining notes are on the crystal's structure and ground state.", "Another structure of this formula, one built by analogy in space group Pmmn, lies 22 meV per atom below the crystal."]}, "run_times": {"this_property": ["r²SCAN single point with band energies, 6 runs (4 atoms, 972 k-points): from 4 s (bands at 153 k-points) to 16 s (bands at 905 k-points) on 4 vCPUs, summing to 57 s.", "r²SCAN single point with band energies, 2 runs (4 atoms, 972 k-points): 7 s (bands at 1,277 k-points) and 8 s (bands at 1,278 k-points) on 16 vCPUs (AMD EPYC).", "BoltzTraP2, band interpolation and Boltzmann transport, 4 runs (4 atoms, 4 bands): from 8 s (380 irreducible k-points) to 42 s (2,555 irreducible k-points) on 4 vCPUs (Intel Xeon), summing to 75 s.", "Together these used 13 vCPU-minutes."]}}